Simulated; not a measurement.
{"formula": "Eu8(CN)(CN2)3I9", "space_group": "P3m1", "property": "refractive index and optical absorption", "method": {"name": "r²SCAN+rVV10 by independent particles, moved to HSE06's gap, without excitons, local fields, phonons or spin–orbit coupling", "program": "dft", "known_error": "In our test on PbTe, whose gap spin–orbit coupling nearly closes, this method falsely made it a solar cell of 28% efficiency."}, "notes": ["Spin–orbit coupling, which is left out, narrows the band gap by an estimated 0.29 eV, and may move the onsets by as much.", "The onsets share the error of HSE06's gap. In our tests on three rock-salt chalcogenides of divalent europium, HSE06's gap was 1 to 1.5 eV narrower than the measured one, and we have no test on its other compounds.", "The remaining notes are on the crystal's structure and ground state.", "r²SCAN can make the volume of a compound of divalent Eu 5% too small.", "r²SCAN puts europium's filled 4f states too high, so the real gap may be much wider than r²SCAN's.", "With spin–orbit coupling a gap in r²SCAN+rVV10 is usually too narrow, so it needn't be nearer the real one than the gap without.", "r²SCAN+rVV10 can choose the wrong magnetic order, or give one to a crystal that really has none."], "caution": "Some of these results are doubtful; see the notes after them.", "values": {"refractive_index_at_long_wavelengths": 2.05, "electronic_permittivity": 4.18, "refractive_index_at_589_nm": 2.16, "refractive_index_at_589_nm_by_polarisation": {"across c": 2.15, "along c": 2.16}, "birefringence_at_long_wavelengths": 0.005, "birefringence_at_589_nm": 0.014, "abbe_number": null, "onset_of_direct_absorption_at_1_per_μm_eV": 2.63, "onset_above_band_gap_eV": 0.03, "onset_of_direct_absorption_at_10_per_μm_eV": 2.88, "direct_absorption_at_589_nm_per_μm": 0, "efficiency_of_an_ideal_solar_cell_0.5_μm_thick_by_direct_absorption_percent": 9.7}, "structure": {"cell": {"a": 10.502, "c": 7.726}, "sites": [["Eu", "1a", 0, 0, 0], ["Eu", "1b", "1/3", "2/3", 0.3137], ["Eu", "3d", 0.4678, 0.5322, 0.9165], ["Eu", "3d", 0.8693, 0.1307, 0.3998], ["C", "1a", 0, 0, 0.672], ["C", "3d", 0.1677, 0.8323, 0.1464], ["N", "1a", 0, 0, 0.5192], ["N", "3d", 0.1057, 0.8943, 0.2104], ["N", "3d", 0.2299, 0.7701, 0.0843], ["I", "3d", 0.2027, 0.7973, 0.6171], ["I", "3d", 0.5366, 0.4634, 0.3112], ["I", "3d", 0.8161, 0.1839, 0.8553]], "relaxed_in": "r²SCAN+rVV10", "starting_structure": "a calculated one from the Materials Project"}, "ground_state": {"method": "r²SCAN+rVV10", "program": "dft", "energy_above_hull_meV_per_atom": 4, "magnetic_order": "ferromagnetic"}, "notes_on_the_results": {"notes": ["Spin–orbit coupling takes much of r²SCAN+rVV10's gap, so this spectrum, which lacks it, may be far from the real one.", "Every transition is moved up by 1.88 eV, which makes the least direct gap 2.61 eV, as in HSE06. That is also its band gap, to within 0.02 eV.", "The transition across r²SCAN+rVV10's least direct gap, at A, is weak: its Kane energy 2|p|²/m is 0.03 eV, as a mean over polarisations (0.04 across c and 0.02 along c). Several states lie at each end, and the Kane energy is summed over those at one end. No transition at that point up to 3.0 eV higher has a mean Kane energy of 1 eV.", "The polarisations' onsets lie close together: their spread, from where one reaches 1 per μm to where all do, is 0.03 eV.", "Up to 10 eV, the mean ε₂, smoothed by 0.1 eV, has peaks of 2.3 at 3.1 eV, 1.3 at 3.8 eV and 7.4 at 8.4 eV.", "The mean index rises by 0.1619 from 656 to 486 nm, for an Abbe number of 7.1, which doesn't count, since the crystal absorbs at or near those wavelengths.", "Sunlight (AM1.5G) offers 5.0 mA/cm² above the band gap of 2.60 eV, of which a film 500 nm thick on a mirror, with no reflection at its front, absorbs 4.6. With only the radiative loss of a perfect absorber with that gap, a film's efficiency would be 9.7%. That is as uncertain as the absorption near the edge.", "The shift exceeds the gap that it corrects, so the strength of the absorption near the edge is uncertain. Where that absorption is strong, the index is uncertain too, even at long wavelengths. In a magnet one shift for all transitions is crude, and those within an ion's own shell, which colour many such crystals, are missing. If p, d or f levels of I form a band edge, spin–orbit coupling mixes them, which can brighten a weak or forbidden transition, though not one that parity forbids. r²SCAN+rVV10 misplaces the f levels of Eu, so the transitions from or to them are unreliable.", "The remaining notes are on the crystal's structure and ground state.", "The ground state's band edges weren't searched for again with spin–orbit coupling, so its gap with that may be too wide."]}, "run_times": {"this_property": ["HSE06 single point with band energies (28 atoms, 12 k-points, bands at 5 k-points, spin-polarised): 3.1 min on 32 vCPUs (AMD EPYC).", "r²SCAN+rVV10 single point with independent-particle optics (28 atoms, 72 k-points, 427 bands, k·p interpolation between the k-points, spin-polarised): 4.1 min on 16 vCPUs (AMD EPYC).", "r²SCAN+rVV10 single point with independent-particle optics (28 atoms, 72 k-points, 1 k-point for the optics, 138 empty bands, spin-polarised): 3.3 min on 16 vCPUs (AMD EPYC).", "Together these used 3.6 vCPU-hours."]}}